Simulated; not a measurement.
{"formula": "KNaS", "space_group": "Pnma", "property": "point defect", "of": {"defect": "Mn on Na's site"}, "method": {"name": "r²SCAN supercell at one k-point, searched from several starting structures in PBEsol, corrected for its size, and set against HSE06's band edges", "program": "VASP 6.6.1, with our DFT code for the band edges and the permittivity, and pydefect 0.10.1 for the correction", "known_error": "Twenty-nine levels of Ti to Cu, nearly all in tetrahedral semiconductors, were 0.2 eV from measured ones on average, but both in gaps of over 3.5 eV were 0.8 too high; formation energies were 0.5 eV off for Schottky and Frenkel pairs, nearly all in halides, and a like calculation of neutral oxygen vacancies was 0.8 eV off."}, "notes": ["Charges from +4 to 0 were calculated, in a supercell of 48 atoms whose images lie 11.4 Å apart. There, at one mean-value k-point, away from Γ, VASP relaxed 30 defect structures with PBEsol, and then, with r²SCAN, the best at each charge that the defect held. A relaxation stops, often at its first step in the second functional, once it is predicted to gain under 4 meV more in the first or 8 meV in the second, and that gain is counted. One that runs out of steps may have up to 50 meV left. The size correction (after Kumagai and Oba) uses a static permittivity of 7.4 to 8.1 by axis.", "Aligned by the mean electrostatic potential, HSE06's valence-band top lies 0.43 eV below r²SCAN's, and its conduction-band bottom 0.04 eV below r²SCAN's, whose gap is 3.23 eV with the supercell's settings. Unless it is said below, a deep level stays put while those edges move, so its depth changes by that edge's shift.", "The remaining notes are on the crystal's structure and ground state.", "The gap in r²SCAN is typically 20 to 30% too narrow, by our tests."], "caution": "Some of these results are doubtful; see the notes after them.", "values": {"host_band_gap_eV": 3.62, "stable_charges": [1, 0], "further_charges_may_be_stable": true, "transition_levels": [{"charges": "+1/0", "above_valence_band_eV": 3.58, "below_conduction_band_eV": 0.04}], "formation_energy_with_fermi_level_at_valence_band_top_eV": {"+3": -1.24, "+2": -1.71, "+1": -1.73, "0": 1.85}, "formation_energy_with_fermi_level_in_mid_gap_eV": 0.08, "growth_for_these_energies": {"favours_the_defect": "most", "chemical_potentials_from_elements_at_0_K_eV": {"Mn": 0.0, "Na": -0.51}, "in_equilibrium_with": ["elemental Mn", "solid K₂MnS₂ from the Materials Project"]}, "unpaired_electrons": {"+1": 5, "0": 4}}, "structure": {"cell": {"a": 7.783, "b": 4.632, "c": 8.297}, "sites": [["K", "4c", 0.0121, 0.25, 0.1845], ["Na", "4c", 0.146, 0.25, 0.5757], ["S", "4c", 0.282, 0.25, 0.8953]], "relaxed_in": "r²SCAN", "starting_structure": "a calculated one from the Materials Project"}, "ground_state": {"method": "r²SCAN", "program": "our DFT code", "energy_above_hull_meV_per_atom": 0, "magnetic_order": "none"}, "notes_on_the_results": {"notes": ["At a charge of +1, with five unpaired electrons and 97% of the atoms' spin on one Mn, it has 4 S at 2.55 to 2.58 Å and 3 K at 3.36 to 3.45 Å, where Na had 4 S at 2.81 to 2.86 Å and 3 K at 3.29 to 3.41 Å. At a charge of 0, with four unpaired electrons and 97% of the atoms' spin on one Mn, it has 3 S at 2.45 to 2.49 Å and 1 K at 3.08 Å, where Na had 4 S at 2.81 to 2.86 Å and 3 K at 3.29 to 3.41 Å (of which 2 K are now 3.50 Å away and 1 S is now 4.06 Å away), and lies 0.8 Å off the site.", "Where Mn has a partly filled d or f shell, its levels are less sure, since r²SCAN misplaces such a shell. No run was made at a negative charge, since the search stops where PBEsol shows no level of the defect's own for more electrons, so such a state isn't ruled out.", "With the Fermi level at the valence-band top, the formation energy is −0.19 eV at a charge of +4. By these runs that charge is never stable, and in a larger cell the defect may not keep it.", "Elemental Mn is taken as antiferromagnetic, body-centred cubic δ-Mn. That came out below α-Mn, the real form at room temperature, in the collinear magnetic orders that we calculated. With the Fermi level less than 1.73 eV above the valence-band top its energy is below zero, so it would form until it had pushed the Fermi level back.", "The size correction reaches 2.3 eV, so the energy at a charge of +3 is less sure. Only the nearest neighbours are listed, so longer bonds may be left out. HSE06 often makes so wide a gap too narrow, by a few tenths of an eV or, in the widest, by over 2 eV, so levels may lie further from one edge or both than is given, and one just inside the true gap may be missed. The edges' error also passes into the formation energies of charged states, and of those with a shallow or localised carrier."]}, "run_times": {"this_property": ["Our DFT code, r²SCAN single point (12 atoms, 45 k-points): 6 s on 4 vCPUs (Intel Xeon Platinum 8488C).", "Our DFT code, HSE06 single point (12 atoms, 16 k-points): 25 s on 16 vCPUs (Intel Xeon).", "Our DFT code, r²SCAN single point with band energies (12 atoms, 72 k-points, bands at 4 k-points): 12 s on 4 vCPUs (Intel Xeon).", "Our DFT code, r²SCAN DFPT Γ-point phonons, permittivity and Born charges with their ground state (12 atoms, 45 k-points, further k-points of its own for the field's response): 42 s on 4 vCPUs (AMD EPYC 9R45).", "pydefect, finite-size charge corrections, 26 runs: 1 to 5 s each on 4 vCPUs, summing to 61 s.", "Its runs, timed or not, include those on the perfect crystal, and any on an element, but not those behind its hull of competing phases."]}}